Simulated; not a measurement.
{"formula": "LaPaS3", "space_group": "Pnma", "property": "magnetic ground state among collinear orders", "method": {"name": "r²SCAN", "program": "dft", "known_error": "On compounds of Ce, Yb and the actinides in our tests, it told rightly whether a magnet has a net moment or is an antiferromagnet in 29 of 41, and gave moments to 30 of 43 that have no magnetic order. Its competing phases and elements may have used any of our builds. Put on one zero, their energies agreed within 0.13 meV per atom in nine of ten, but about one magnetic run in fifty ended in another state."}, "notes": ["The moments are spins alone, and a site's is that within a sphere whose radius is about 0.4 of its atom's shortest bond.", "The values with spin–orbit coupling rest on a further run, with no atom moved and the spins started along c. All the others leave it out.", "Few compounds of Pa have been made, so a missing competing phase is likelier than usual.", "A partly filled 5f shell has several states in r²SCAN, and a calculation can end in one that is up to 0.1 eV per atom above the lowest, with another gap and another ranking of the magnetic orders.", "The moments on protactinium are the spins alone, without the orbital moment, which opposes the spin and is usually as large or larger. The real moments on protactinium, and their order, may be quite different, or they may vanish.", "The fillings of the 5f orbitals in these states weren't compared, so some of the difference between them may not be a coupling of the spins.", "r²SCAN puts the filled 5f levels of protactinium too high and the empty ones too low, which can close a gap.", "r²SCAN can give a metal moments that are too large, or that the real one lacks, and can choose the wrong order."], "caution": "Some of these results are doubtful; see the notes after them.", "structure": {"cell": {"a": 7.54, "b": 4.049, "c": 15.644}, "sites": [["La", "4c", 0.1106, 0.25, 0.2024], ["Pa", "4c", 0.2575, 0.25, 0.9582], ["S", "4c", 0.0107, 0.25, 0.4014], ["S", "4c", 0.1704, 0.25, 0.7817], ["S", "4c", 0.3735, 0.25, 0.5653]], "relaxed_in": "r²SCAN", "starting_structure": "a calculated one from the Alexandria database"}, "values": {"magnetic_order": "antiferromagnetic", "kind_of_order_is_decided_in_this_method": true, "net_moment_μB_per_formula_unit": 0.0, "site_moments_μB": {"La": [0.03, -0.03], "Pa": [1.11, -1.11]}, "with_spin_orbit": {"sizes_of_spin_moments_μB": {"Pa": 0.98}}, "without_it_on_the_same_k_points": {"sizes_of_spin_moments_μB": {"Pa": 1.11}}, "list_of_orders": [{"order": "the ground state's order (spins opposed in none of the Pa–Pa pairs at 4.04 Å, all at 4.37 Å, all at 4.59 Å and none at 7.53 Å)", "energy_meV_per_magnetic_atom": -22}, {"order": "spins opposed in none of the Pa–Pa pairs at 4.04 Å, all at 4.37 Å, all at 4.59 Å and all at 7.53 Å", "energy_meV_per_magnetic_atom": -20}, {"order": "spins opposed in none of the Pa–Pa pairs at 4.04 Å, none at 4.37 Å, all at 4.59 Å and half at 7.53 Å", "energy_meV_per_magnetic_atom": -13.1}, {"order": "spins opposed in none of the Pa–Pa pairs at 4.04 Å, half at 4.37 Å, half at 4.59 Å and half at 7.53 Å", "energy_meV_per_magnetic_atom": -9.9}, {"order": "parallel spins", "energy_meV_per_magnetic_atom": 0}, {"order": "spins opposed in all of the Pa–Pa pairs at 4.04 Å, half at 4.37 Å, half at 4.59 Å and none at 7.53 Å", "energy_meV_per_magnetic_atom": 59}]}, "ground_state": {"method": "r²SCAN", "program": "dft", "energy_above_hull_meV_per_atom": 22}, "notes_on_the_results": {"notes": ["By their coarse meshes of k-points, the list's energies can be several meV off.", "Spins are parallel out to 4.05 Å, and opposed in all of the Pa–Pa pairs at 4.38 Å and in all at 4.57 Å. The spins form alternating (101) layers, 3.3 to 3.5 Å apart.", "This is the lowest state found from 11 collinear starts. The list's distances and energies, per Pa, are from rougher runs with fewer k-points, on the structure relaxed from parallel spins. With the two compared states relaxed and with the full k-points, this state lies 23 meV per Pa below parallel spins. The list leaves out further states, from +0.7 up.", "The ground state's bands, in r²SCAN, touch or overlap only slightly, and that functional can close a real gap.", "Spin–orbit coupling takes the ground state's density of states at the Fermi level from 0.13 to 0.06 per eV per atom."]}}